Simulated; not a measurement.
{"formula": "Sc2TiPt3", "space_group": "Immm", "property": "electric field gradients and quadrupole couplings", "method": {"name": "r²SCAN", "program": "dft", "known_error": "These runs use's own PAW data, which differ from the ground state's."}, "notes": ["The gradients are for atoms at rest. Vzz is the tensor's principal value of largest size. A coupling is the size of eQVzz/h, for the isotope's tabulated quadrupole moment Q (Stone, IAEA, INDC(NDS)-0833, 2021). A site's number counts its element's sites in the structure's order.", "Spin–orbit coupling is left out, which can move the gradients at and beside Pt. In our tests it moved some heavy elements' by next to nothing, and Bi's in Bi₂Se₃ by over half."], "caution": "Some of these results are doubtful; see the notes after them.", "structure": {"cell": {"a": 3.294, "b": 4.314, "c": 14.824}, "sites": [["Sc", "4i", 0, 0, 0.3241], ["Ti", "2b", 0, 0.5, 0.5], ["Pt", "2d", 0.5, 0, 0.5], ["Pt", "4i", 0, 0, 0.1366]], "relaxed_in": "r²SCAN", "starting_structure": "a calculated one from the Alexandria database"}, "values": {"sites": {"Sc": {"Vzz_1e21_V_per_m2": -1.18, "asymmetry": 0.87, "isotope": "45Sc", "quadrupole_coupling_size_MHz": 6.3, "highest_NQR_line_MHz": 1.24}, "Ti": {"Vzz_1e21_V_per_m2": 2.45, "asymmetry": 0.28, "isotope": "49Ti", "quadrupole_coupling_size_MHz": 14.6, "highest_NQR_line_MHz": 3.11}, "Pt1": {"Vzz_1e21_V_per_m2": 18.7, "asymmetry": 0.57, "Vzz_axis": "along a"}, "Pt2": {"Vzz_1e21_V_per_m2": 20.5, "asymmetry": 0.06, "Vzz_axis": "along a"}}}, "ground_state": {"method": "r²SCAN", "program": "dft", "energy_above_hull_meV_per_atom": 0, "magnetic_order": "none"}, "notes_on_the_results": {"notes": ["By Löwdin's projections in the DFT code, Pt1's d orbitals hold 9.00 electrons, and dxy + dx²−y² − (dxz + dyz)/2 − dz² is −0.04, with z along the axis of Vzz; Pt2's d orbitals hold 8.98 electrons, and dxy + dx²−y² − (dxz + dyz)/2 − dz² is −0.02, with z along the axis of Vzz. These counts move charge from anions to cations, so they compare only between sites with like neighbours, and to about 0.03 electron. A positive imbalance makes Vzz more positive, but uneven p orbitals, which aren't counted, often outweigh it.", "The gradient at Pt1 and Pt2 is what is left of large parts that cancel.", "At Sc and Ti, a coarser mesh of k-points may change the gradient by up to a quarter, or by 0.04 × 10²¹ V/m² where it is small.", "We haven't compared a gradient at Pt1 and Pt2 with measurement, so the known error doesn't cover it.", "Where the asymmetry is near 1, Vzz's sign and axis say little."]}, "run_times": {"this_property": ["r²SCAN single point with electric field gradients (6 atoms, 4,500 k-points): 91 s on 4 vCPUs (Intel Xeon).", "r²SCAN single point with electric field gradients on a coarser k-mesh as a check (6 atoms, 1,875 k-points): 45 s on 4 vCPUs (Intel Xeon).", "r²SCAN single point (6 atoms, 972 k-points): 27 s on 4 vCPUs (AMD EPYC).", "Together these used 11 vCPU-minutes."]}}